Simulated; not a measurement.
{"formula": "NaBaClF2", "space_group": "P4mm", "property": "relaxed structure and formation energy", "method": {"name": "r²SCAN", "program": "dft", "known_error": "On oxides and halides in our tests, it missed measured formation enthalpies by 0.07 eV per atom and volumes by 1% on average. Its competing phases and elements may have used any of our builds. Put on one zero, their energies agreed within 0.13 meV per atom in nine of ten, but about one magnetic run in fifty ended in another state."}, "notes": ["A learned potential took the relaxation's first steps, and DFT finished it. No distortion of lower symmetry was looked for, except any that an order of spins or orbitals brings, so the crystal may be unstable against one.", "The hull is built from a list of measured and predicted phases of these elements, in the same method. Most of those were relaxed by a learned potential and then loosely by DFT, which in a few left the potential's cell as it was.", "The formation energy is relative to bcc Na, bcc Ba, Cl₂ molecules and F₂ molecules.", "Our list of phases has no other structure of this formula, so none was compared.", "The gap of a halide in r²SCAN is typically 25 to 35% too narrow, by our tests."], "structure": {"cell": {"a": 4.293, "c": 6.239}, "sites": [["Na", "1a", 0, 0, 0], ["Ba", "1b", 0.5, 0.5, 0.345], ["Cl", "1a", 0, 0, 0.5613], ["F", "2c", 0.5, 0, 0.1206]], "relaxed_in": "r²SCAN", "before_relaxation": {"source": "a calculated one from the Alexandria database", "space_group": "P4mm", "cell": {"a": 4.338, "c": 6.387}, "sites": [["Na", "1a", 0, 0, 0], ["Ba", "1b", 0.5, 0.5, 0.3484], ["Cl", "1a", 0, 0, 0.5684], ["F", "2c", 0.5, 0, 0.1266]]}}, "values": {"formation_energy_eV_per_atom": -3.291, "energy_above_hull_meV_per_atom": 72, "cohesive_energy_eV_per_atom": 4.52, "band_gap_eV": 6.26, "gap_is_direct": true, "least_direct_gap_eV": 6.26, "density_g_per_cm3": 3.38, "volume_Å3_per_atom": 23.0, "magnetic_order": "none", "dimensions_of_bonding": 3, "is_polar": true, "nearest_neighbours_Å": {"Na–F": 2.27, "Ba–F": 2.56, "Na–Cl": 2.74}, "neighbours": {"Na": "4 F at 2.27 Å and 1 Cl at 2.74 Å [NaF₄Cl square pyramid; 1 more Cl at 3.50 Å]", "Ba": "4 F at 2.56 Å and 4 Cl at 3.32 Å", "Cl": "1 Na at 2.74 Å and 4 Ba at 3.32 Å", "F": "2 Na at 2.27 Å (141° apart) and 2 Ba at 2.56 Å"}, "shortest_distances_of_other_pairs_Å": {"Na–Ba": 3.72}, "lowest_mixture_of_other_formulas": [{"formula": "BaClF", "space_group": "P4/nmm", "share_of_atoms": 0.6, "formation_energy_eV_per_atom": -3.637, "structure_is_from": "the Materials Project"}, {"formula": "NaF", "space_group": "Fm-3m", "share_of_atoms": 0.4, "formation_energy_eV_per_atom": -2.951, "structure_is_from": "the Materials Project"}], "energy_above_that_mixture_meV_per_atom": 72}, "notes_on_the_results": {"notes": ["Through its 1 Cl and 4 F, Na shares edges with 4 Ba, and corners with 4 Na (Na–F–Na 141°) and 4 Ba. Through its 4 Cl and 4 F, Ba shares faces with 4 Ba, edges with 4 Na, and corners with 4 Na and 4 Ba.", "No moments survive from a start with parallel spins.", "The band gap is direct, at Γ. The valence bands are as high at Z, to within 0.01 eV."]}, "run_times": {"relaxation_and_ground_state": ["The learned potential PET-MAD, first guess at the structure, which DFT may not use (5 atoms): 9 s on 4 vCPUs (Intel Xeon).", "r²SCAN single point, 2 runs (5 atoms): 9 s (72 k-points, spin-polarised) and 12 s (360 k-points) on 4 vCPUs (Intel Xeon).", "r²SCAN relaxation (5 atoms, 72 k-points, 5 steps): 12 s on 4 vCPUs (Intel Xeon).", "r²SCAN single point with band energies, 2 runs (5 atoms, 72 k-points): 6 s (bands at 12 k-points) and 16 s (bands at 78 k-points) on 4 vCPUs (Intel Xeon).", "Together these used 4.3 vCPU-minutes."]}}